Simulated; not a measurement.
{"formula": "Al2S3", "space_group": "P6_1", "property": "effective masses", "method": {"name": "r²SCAN without spin–orbit coupling or phonons, as the bare bands' conductivity masses, averaged over each edge's carriers at 300 K", "program": "The DFT code and BoltzTraP2 26.3.1", "known_error": "In our tests against HSE06 with spin–orbit coupling, r²SCAN's mean masses were 8% off for the electrons of 12 semiconductors and 13% off for the holes of nine, which were mostly too light."}, "notes": ["A carrier's mass is the harmonic mean over directions.", "The distance to the next band is the least at one k-point, among the states within 0.1 eV of the edge.", "A density-of-states mass gives the effective density of states at 300 K, and can lie under the conductivity mass where a band isn't parabolic.", "The remaining notes are on the crystal's structure and ground state.", "The gap in r²SCAN is typically 20 to 30% too narrow, by our tests."], "structure": {"cell": {"a": 6.559, "c": 17.199}, "sites": [["Al", "6a", 0.0102, 0.3542, 0], ["Al", "6a", 0.008, 0.3058, 0.6342], ["S", "6a", 0.0055, 0.6596, 0.6318], ["S", "6a", 0.0418, 0.7095, 0.991], ["S", "6a", 0.0486, 0.3486, 0.7784]], "relaxed_in": "r²SCAN", "starting_structure": "a calculated one from the Alexandria database"}, "values": {"electron_mass_mₑ": 0.64, "electron_masses_by_direction_mₑ": {"in the ab plane": 0.63, "along c": 0.66}, "electron_density_of_states_mass_mₑ": 0.97, "effective_density_of_conduction_states_at_300_K_per_cm3": 2.4e+19, "conduction_bottom_at": "K", "distance_to_the_next_conduction_band_eV": 0.17, "hole_mass_mₑ": 1.8, "hole_masses_by_direction_mₑ": {"in the ab plane": 2.5, "along c": 1.2}, "hole_density_of_states_mass_mₑ": 1.5, "effective_density_of_valence_states_at_300_K_per_cm3": 4.8e+19, "valence_top_at": "Γ", "distance_to_the_next_valence_band_eV": 0.06}, "ground_state": {"method": "r²SCAN", "program": "dft", "energy_above_hull_meV_per_atom": 0, "magnetic_order": "none"}, "run_times": {"this_property": ["r²SCAN single point with band energies, 6 runs (30 atoms, 32 k-points): from 15 s (bands at 18 k-points) to 84 s (bands at 320 k-points) on 16 vCPUs (AMD EPYC), summing to 4.5 min.", "BoltzTraP2, band interpolation and Boltzmann transport (30 atoms, 10 bands, 418 irreducible k-points): 23 s on 4 vCPUs (AMD EPYC).", "Together these used 74 vCPU-minutes."]}}